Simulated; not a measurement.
{"formula": "CaSn4Se5", "space_group": "Immm", "property": "Seebeck coefficient against doping and temperature", "of": {"carriers": "electrons"}, "method": {"name": "Boltzmann equation at a constant relaxation time, on r²SCAN's bands with spin–orbit coupling and without rVV10", "program": "The DFT code and BoltzTraP2 26.3.1", "known_error": "In our tests on six undoped semimetals at 300 K, it had the wrong sign in four, and missed the measured coefficients by 9 to 177 μV/K. In later tests with the DFT code on ScAs and WSi₂, whose bands overlap by over 1 eV, it had the right signs, and missed their small coefficients by up to 7 μV/K. In our tests on 18 doped crystals with gaps under 1 eV in r²SCAN, it missed 76 measured coefficients by 24 μV/K in the median, and nine in ten by under 100. Our checks add no k-points between the lines that a note describes, so a value can occasionally be off by several times what they show, above all where many bands cross near an edge, as in a supercell."}, "notes": ["The undoped values hang on the gap, and the coefficient above all on the assumption that electrons and holes have the same relaxation time.", "Each mass is that of one parabolic band with as many electrons and the same conductivity or Seebeck coefficient. Those are of the electrons alone, and count the undoped crystal's own among them.", "The values without an axis are for grains of all orientations side by side.", "While one sign of carrier conducts, the coefficient depends on how the relaxation time changes with energy, and not on its length. The second set of values has scattering in proportion to the density of states, which in doped crystals missed measurements by more, nearly always falling short, and sometimes had the wrong sign.", "Doping only moves the Fermi level in the static crystal's bands, which is crude at 10²¹ per cm³. Phonon drag and polarons are left out, and whether the crystal can be so doped or so heated isn't calculated."], "caution": "Some of these results are doubtful; see the notes after them.", "structure": {"cell": {"a": 4.233, "b": 5.978, "c": 21.226}, "sites": [["Ca", "2a", 0, 0, 0], ["Sn", "4i", 0, 0, 0.2006], ["Sn", "4i", 0, 0, 0.4007], ["Se", "2d", 0.5, 0, 0.5], ["Se", "4j", 0.5, 0, 0.0978], ["Se", "4j", 0.5, 0, 0.2999]], "relaxed_in": "r²SCAN+rVV10", "starting_structure": "a calculated one from the Alexandria database"}, "values": {"net_doping_per_cm3": [1e+18, 1e+19, 1e+20, 1e+21], "seebeck_coefficient_microvolt_per_K": {"300 K": [-275, -206, -90, -37], "600 K": [17, -189, -156, -68], "900 K": [36, -36, -193, -97]}, "seebeck_coefficient_with_scattering_by_density_of_states_microvolt_per_K": {"300 K": [-56, -106, -28, -7], "600 K": [124, 35, -64, -12], "900 K": [91, 83, -45, -23]}, "seebeck_coefficient_by_axis_microvolt_per_K": {"a": {"300 K": [-264, -235, -111, -36], "600 K": [34, -202, -182, -65], "900 K": [38, -40, -213, -90]}, "b": {"300 K": [-276, -199, -85, -37], "600 K": [22, -181, -149, -69], "900 K": [50, -20, -184, -100]}, "c": {"300 K": [-284, -199, -73, -44], "600 K": [-32, -199, -139, -74], "900 K": [-35, -96, -186, -101]}}, "conductivity_over_relaxation_time_1e18_per_ohm_m_s": {"300 K": [0.17, 1.3, 9.5, 56], "600 K": [1.1, 1.4, 8.4, 56], "900 K": [3.1, 3.0, 7.8, 54]}, "conductivity_over_relaxation_time_by_axis_1e18_per_ohm_m_s": {"a": {"300 K": [0.096, 0.75, 7.3, 60], "600 K": [0.82, 1.0, 7.0, 59], "900 K": [2.6, 2.6, 6.9, 55]}, "b": {"300 K": [0.32, 2.5, 17, 85], "600 K": [1.9, 2.4, 14, 85], "900 K": [5.5, 5.3, 13, 84]}, "c": {"300 K": [0.093, 0.73, 4.7, 24], "600 K": [0.47, 0.66, 3.9, 23], "900 K": [1.2, 1.2, 3.4, 23]}}, "undoped_seebeck_coefficient_microvolt_per_K": {"300 K": 76, "600 K": 49, "900 K": 43}, "undoped_seebeck_coefficient_with_scattering_by_density_of_states_microvolt_per_K": {"300 K": 208, "600 K": 127, "900 K": 92}, "undoped_seebeck_coefficient_by_axis_microvolt_per_K": {"a": {"300 K": 135, "600 K": 68, "900 K": 46}, "b": {"300 K": 62, "600 K": 54, "900 K": 57}, "c": {"300 K": 46, "600 K": -2, "900 K": -28}}, "undoped_conductivity_over_relaxation_time_1e18_per_ohm_m_s": {"300 K": 0.12, "600 K": 1.1, "900 K": 3.1}, "undoped_conductivity_over_relaxation_time_by_axis_1e18_per_ohm_m_s": {"a": {"300 K": 0.079, "600 K": 0.85, "900 K": 2.6}, "b": {"300 K": 0.21, "600 K": 1.9, "900 K": 5.5}, "c": {"300 K": 0.059, "600 K": 0.48, "900 K": 1.2}}, "undoped_carriers_of_each_sign_per_cm3": {"300 K": 2.8e+17, "600 K": 3.7e+18, "900 K": 1.4e+19}, "fermi_level_above_the_conduction_band_bottom_eV": {"300 K": [-0.04, 0.03, 0.13, 0.41], "600 K": [-0.09, -0.04, 0.1, 0.39], "900 K": [-0.11, -0.09, 0.06, 0.37]}, "conductivity_mass_in_electron_masses": {"300 K": [0.2, 0.22, 0.3, 0.5], "600 K": [0.28, 0.28, 0.34, 0.51], "900 K": [0.35, 0.35, 0.38, 0.52]}, "seebeck_mass_in_electron_masses": {"300 K": [0.42, 0.47, 0.68, 1.3], "600 K": [0.61, 0.62, 0.71, 1.2], "900 K": [0.73, 0.74, 0.79, 1.2]}, "highest_power_factor_over_relaxation_time_1e10_W_per_m_K2_s": {"300 K": null, "600 K": 26, "900 K": 51}, "doping_at_that_power_factor_per_cm3": {"300 K": null, "600 K": 1e+21, "900 K": 1e+21}, "seebeck_coefficient_at_that_power_factor_microvolt_per_K": {"300 K": null, "600 K": -68, "900 K": -97}, "with_a_coefficient_of_at_least_100_microvolt_per_K": {"highest_power_factor_over_relaxation_time_1e10_W_per_m_K2_s": {"300 K": 7.9, "600 K": 21, "900 K": 50}, "doping_at_that_power_factor_per_cm3": {"300 K": 7e+19, "600 K": 2e+20, "900 K": 9e+20}, "seebeck_coefficient_at_that_power_factor_microvolt_per_K": {"300 K": -108, "600 K": -130, "900 K": -101}}, "gap_of_these_bands_eV": 0.12}, "ground_state": {"method": "r²SCAN+rVV10", "program": "dft", "energy_above_hull_meV_per_atom": 51, "magnetic_order": "none"}, "notes_on_the_results": {"notes": ["The undoped crystal's own electrons and holes change the coefficient by 10 μV/K or more up to 10¹⁸ per cm³ at 300 K, up to 10¹⁹ at 600 K and up to 10²⁰ at 900 K, and the second set's often at heavier doping and lower temperature too. Those values, of which some even have their sign reversed, hang on the gap, and on giving electrons and holes the same relaxation time. r²SCAN usually makes a gap too narrow. HSE06 gives these bands a gap of 0.23 eV.", "The bands have a gap of 0.12 eV, against a gap of 0.17 eV without spin–orbit coupling. A narrow gap or an overlap can change much with the method, and these results with it.", "Within 0.3 eV of their bottom, the conduction bands have minima at the zone-boundary point k = (0.5, 0.5, 0) (2 valleys) and at a point near k = (0, 0.47, 0.01) (2 valleys, 0.06 eV higher). Here k is in the reciprocal axes of the conventional cell. Valleys with a barrier of under 15 meV between them count as one. Where two bands cross, the interpolation can make the crossing look like a valley.", "The sums count the calculated bands' states within 1.2 eV of the band edges, with BoltzTraP2's limit on the Fermi function's argument (fd._FD_XMAX) set to 60. For the second set, our script finds the mean squared velocity at each energy in bins of 0.005 meV, on up to eight randomly shifted k-meshes.", "BoltzTraP2 interpolated the bands from 651 k-points that symmetry leaves distinct, and misses further points near the edges by about 2 meV. The crystal's lattice planes lie up to 10.6 Å apart, so each k-point near a band edge was put on a line of 16 across the zone, at right angles to those planes. As a check, the sums were repeated with lines of half as many, and with a Fourier series that is smoother from one line to the next, and on a coarser mesh of the interpolated bands, each time with other random shifts. That changes the given tables of Seebeck coefficients and conductivities by 3% or less, with a coefficient's size taken as at least 86 μV/K and at most 500. Any that it changes by over 5%, or doesn't give, is null, as is an axis's coefficient wherever its conductivity is. So is any mass or power factor that rests on one, or itself changes by over 10%, or whose best doping isn't settled.", "The highest power factor is sought among the dopings of 10¹⁷ to 10²¹ per cm³ that give the coefficient the carriers' own sign, and leave the Fermi level within 0.5 eV of the gap. At 600 and 900 K it is still rising at one of those limits. At 600 and 900 K its coefficient is under 100 μV/K in size, so the carriers' own conduction of heat would leave a poor thermoelectric.", "The remaining notes are on the crystal's structure and ground state.", "In r²SCAN+rVV10, a gap as narrow as this crystal's is often half the real one, or less."]}, "run_times": {"this_property": ["r²SCAN single point, 2 runs (10 atoms): 6 s (40 k-points) and 23 s (200 k-points) on 4 vCPUs (Intel Xeon).", "r²SCAN single point with band energies (10 atoms, 96 k-points, bands at 110 k-points): 15 s on 16 vCPUs (Intel Xeon).", "r²SCAN single point with band energies, 3 runs (10 atoms, 96 k-points): from 13 s (bands at 11 k-points) to 21 s (bands at 39 k-points) on 4 vCPUs (Intel Xeon), summing to 49 s.", "r²SCAN+SOC single point with band energies, 4 runs (10 atoms, 80 k-points): from 15 s (bands at 40 k-points) to 39 s (bands at 86 k-points) on 16 vCPUs (AMD EPYC), summing to 1.7 min.", "r²SCAN+SOC single point with band energies, 2 runs (10 atoms, 80 k-points): 2.7 min (bands at 205 k-points) and 3.9 min (bands at 204 k-points) on 16 vCPUs (Intel Xeon).", "BoltzTraP2, band interpolation and Boltzmann transport, 4 runs (10 atoms, 9 bands): from 27 s to 47 s (both of those: 651 irreducible k-points) on 4 vCPUs (AMD EPYC), summing to 2.6 min.", "BoltzTraP2, band interpolation and search for valleys (10 atoms, 9 bands, 248 irreducible k-points): 12 s on 4 vCPUs (AMD EPYC).", "Together these used 2.6 vCPU-hours."]}}